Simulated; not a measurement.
{"series": "Mg in place of In at the dislocations of InP", "what_changes": "the dislocation", "about": "These values are gathered from the members' own records, and the series may have further members that aren't given here. A pair of members is compared in the methods that have both. The methods disagree on it if two put it in opposite orders, each by more than any stated margin, and it's otherwise too close to tell if one is within that margin. Signs are counted likewise. A percentage is null where the mean size is within the margin. Agreement between methods doesn't show that they're right.", "quantities": [{"quantity": "the binding energy at the best place found, with the Fermi level at mid-gap unless a note says otherwise, in eV (positive for attraction)", "methods_and_checks": ["Plane-wave PAW DFT, on periodic arrays of dislocations 1 to 4 nm apart. r²SCAN relaxed the structures, and the other methods are single points. This kind of calculation missed its small check against measurements. In Si, r²SCAN binds neutral O 44% and neutral B 90% more strongly than measured, and neutral Au 53% more weakly, though measurements average over sites. A weaker check of sites, mostly against images of nitride alloys, passed with 9 of 10: in eight cases in GaN, AlN and diamond (four from one experiment) r²SCAN puts the solute on the observed side of the core, as its size alone would, and in GaN it picks the dislocation that gathers more Al, but not the one that gathers more Mg. Binding energies in other hosts, and the charge levels, are unchecked."], "members": [{"member": "30° Shockley partial (In core)", "note": "Its charge is +1 at the core and −1 in the perfect crystal. Its Fermi level is 65% of the way up the gap. Its record lists doubts.", "r²SCAN": 0.44, "HSE06": 0.58, "dielectric-dependent r²SCAN hybrid": 0.37}, {"member": "30° Shockley partial (P core)", "note": "Its charge is −1 at the core and −1 in the perfect crystal. Its record lists doubts.", "r²SCAN": 0.38, "HSE06": 0.41, "dielectric-dependent r²SCAN hybrid": 0.4}, {"member": "90° Shockley partial (In core; double period)", "note": "Its charge is +1 at the core and −1 in the perfect crystal. Its Fermi level is 64% of the way up the gap. Its record lists doubts.", "HSE06": 0.5}, {"member": "90° Shockley partial (P core; double period)", "note": "Its charge is −1 at the core and −1 in the perfect crystal. Its record lists doubts.", "dielectric-dependent r²SCAN hybrid": 0.6}, {"member": "perfect 60° dislocation (In core)", "note": "Its charge is −1 at the core and −1 in the perfect crystal. Its record lists doubts.", "r²SCAN": 0.39, "HSE06": 0.41, "dielectric-dependent r²SCAN hybrid": 0.41}, {"member": "perfect 60° dislocation (P core)", "note": "Its charge is +1 at the core and −1 in the perfect crystal. Its Fermi level is 63% of the way up the gap. Its record lists doubts.", "r²SCAN": 0.53, "HSE06": 0.73, "dielectric-dependent r²SCAN hybrid": 0.49}, {"member": "Lomer edge dislocation (In core)", "note": "Its charge is +1 at the core and −1 in the perfect crystal. Its record lists doubts.", "r²SCAN": 0.06}, {"member": "Lomer edge dislocation (P core)", "note": "Its charge is −1 at the core and −1 in the perfect crystal. Its record lists doubts.", "r²SCAN": 0.6}, {"member": "perfect screw dislocation (glide set)", "note": "Its charge is +1 at the core and −1 in the perfect crystal.", "r²SCAN": 0.24, "HSE06": 0.56, "dielectric-dependent r²SCAN hybrid": 0.36}]}]}